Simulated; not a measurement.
{"formula": "CuNO3", "space_group": "R-3c", "property": "lattice thermal conductivity", "of": {"temperature_K": 600}, "method": {"name": "the phonons' Boltzmann equation with three-phonon, four-phonon and isotope scattering, and wave-like tunnelling between branches, on forces from r²SCAN", "program": "The DFT code, phono3py 4.13 and FourPhonon 1.3, with our own scripts for the force constants", "known_error": "In our tests near 300 K, some in PBEsol, crystals that were too anharmonic for this method or had imaginary modes came out at 0.3 to 4 times the measured value."}, "notes": ["The crystal is taken as perfectly ordered, and any mixing of its elements on one kind of site, as in a solid solution, would usually lower the conductivity, and greatly if their masses differ widely.", "Wavevectors q are in the reciprocal axes of the conventional cell.", "The remaining notes are on the crystal's structure and ground state.", "r²SCAN binds monovalent Cu in oxides too weakly against divalent Cu and the metal, by about 0.1 eV for each Cu atom in our test against measurement. So it makes Cu₂O unstable against CuO and Cu, though the real one is stable.", "r²SCAN puts Cu's and Ag's filled d levels too high, so such a compound's gap is typically 0.8 to 1.5 eV too narrow, and can close."], "caution": "Some of these results are doubtful; see the notes after them.", "structure": {"cell": {"a": 4.684, "c": 15.66}, "sites": [["Cu", "6b", 0, 0, 0], ["N", "6a", 0, 0, 0.25], ["O", "18e", 0.2713, 0, 0.25]], "relaxed_in": "r²SCAN", "starting_structure": "a calculated one from the Open Quantum Materials Database"}, "values": {"conductivity_W_per_m_K": null}, "ground_state": {"method": "r²SCAN", "program": "dft", "energy_above_hull_meV_per_atom": 164, "magnetic_order": "none"}, "notes_on_the_results": {"notes": ["The conductivity isn't settled, since at 600 K the calculated widths of its phonons are on average 17.9% of their frequencies, counting none as over 100%, and we trust this perturbation theory only up to 8%. Without four-phonon scattering, whose calculated rates are unsure once they are so high, the mean width would be 10.7%. The fitted force constants give no imaginary phonon.", "The solution itself came to 0.93 W/(m K), as a mean over directions. That and the figures below may be far off, and count as no values. In our tests, crystals that were too anharmonic mostly came out at 0.4 to 0.9 times their measured conductivities, but CuI at 4 times. The force constants were fitted to the forces in 96 randomly displaced supercells, with Born charges found by perturbation theory with r²SCAN.", "By direction, the solution came to 1.03 W/(m K) in the plane of a and b, and 0.73 along c.", "The heat capacity is 3.59 MJ/(m³ K). In displacements as large as classical thermal motion's, the cubic forces are 23% of the harmonic ones. The strongest bonds set that figure, which says little of a loosely held atom. Over all the modes, most of which carry little heat, the phonons' widths are on average 17.9% of their frequencies, and would be 10.7% without four-phonon scattering. Four-phonon collisions make 37% of the scattering of those that carry the heat.", "Half of the heat is carried by phonons below 72 cm⁻¹, and nine tenths below 234, in a spectrum that reaches 1345 and whose widest gap runs from 289 to 598. Half is carried by free paths of over 0.95 nm, in modes that hold 2.6% of the heat capacity. Half is carried by phonons that are faster than 2.1 km/s, and half by those that live longer than 0.47 ps. These medians follow whichever modes still carry the heat, so more scattering can raise them.", "By frequency, in steps of 100 cm⁻¹ from zero, the shares of the heat are 67, 19, 6, 0, 0, 0, 2, 0, 0 and 1%, with 5% above 1000. By branch, counted from the lowest at each wavevector, the first 6 carry 22, 21, 21, 4, 3 and 1%, and the other 24 together 29%.", "These are the 8 modes with the largest shares of the heat on this mesh of 1,089 wavevectors, each with its number of equivalent wavevectors, its frequency, speed and lifetime, and their joint share: branch 3 at q = (0, 0, 1/3), ×2, 33 cm⁻¹, 4.6 km/s, 6.1 ps, 4.4%; branch 3 at q = (1/11, 0, 0), ×6, 41 cm⁻¹, 5.2 km/s, 1.6 ps, 4.0%; branch 3 at q = (0, 1/11, 1/3), ×6, 50 cm⁻¹, 4.6 km/s, 1.4 ps, 2.5%; branch 2 at q = (1/11, 0, 1/3), ×6, 26 cm⁻¹, 2.5 km/s, 4.1 ps, 2.1%; branch 1 at q = (1/11, 0, 1/3), ×6, 23 cm⁻¹, 2.3 km/s, 4.0 ps, 1.8%; branch 2 at q = (1/11, 0, 0), ×6, 18 cm⁻¹, 2.5 km/s, 2.6 ps, 1.5%; branch 3 at q = (1/11, 0, 1/3), ×6, 50 cm⁻¹, 4.8 km/s, 0.79 ps, 1.5%; branch 2 at q = (0, 1/11, 1/3), ×6, 26 cm⁻¹, 2.5 km/s, 2.5 ps, 1.3%. The modes nearest Γ also stand for the longer waves that the mesh misses, so their shares, and those of the lowest frequencies, depend on the mesh. The four-phonon rates are sampled at random, so the lifetime and share of a mode that is scattered mostly that way can be far off.", "It would be 64% higher without four-phonon scattering, the same with one isotope of each element, and 1% higher by relaxation times. Tunnelling between modes gives 54% of it, or 0.50 W/(m K), which is left out of the shares of the heat above. Our own correction for the longest sound waves, which phono3py's mesh samples poorly, gives 4% of the conductivity. In grains of 100 nm, whose walls scatter every phonon, it is 0.92 W/(m K), or 99% as much. That includes 0.50 W/(m K) of tunnelling, which was calculated again with the walls' scattering added to the modes' widths. Of the heat in those grains, tunnelling aside, half is carried below 72 cm⁻¹ and nine tenths below 242, and the lowest three branches carry 62%. With tunnelling, the conductivity within such a grain is 1.02 W/(m K) along a, 1.02 along b and 0.71 along c. Tunnelling isn't calculated again for the mean values without four-phonon scattering and with one isotope of each element, but is held at 0.50 W/(m K).", "By the fitted force constants, the lowest optical mode at Γ is 110 cm⁻¹, moving the atoms mostly perpendicular to c, with 87% of its kinetic energy on Cu and 11% on O; and the lowest mode of the waves that double the cell, at q = (0, 0, 3/2), is 61 cm⁻¹, moving the atoms mostly perpendicular to c, with 51% of its kinetic energy on Cu, 39% on O and 11% on N. A mode can be low because its atoms are heavy, so these shares needn't show which atom is held most loosely.", "At 600 K its phonons are strongly damped. Heat then also shifts their frequencies, which is left out, and can change the value by a third or more.", "A separate calculation of its harmonic spectrum, by frozen waves, found no imaginary mode at its own wavevectors."]}, "run_times": {"this_property": ["Drawing of randomly displaced supercells: 2 s on 4 vCPUs (AMD EPYC).", "r²SCAN single point, 54 runs: from 6 s (50 atoms, 12 k-points) to 20 s (50 atoms, 40 k-points) on 16 vCPUs (AMD EPYC), summing to 8.6 min.", "r²SCAN single point, 46 runs: from 13 s (30 atoms, 18 k-points) to 27 s (40 atoms, 18 k-points) on 4 vCPUs (AMD EPYC), summing to 15 min.", "r²SCAN DFPT permittivity and Born charges with their ground state (10 atoms, 432 k-points, further k-points of its own for the field's response): 17 s on 16 vCPUs (AMD EPYC).", "phono3py and FourPhonon, phonon Boltzmann transport with three-phonon scattering and randomly sampled four-phonon processes, after a fit of force constants to given forces (10 atoms, 1,089 three-phonon q-points): 4.0 min on 16 vCPUs (AMD EPYC).", "Together these used 4.4 vCPU-hours."]}}